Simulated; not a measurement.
{"fragment": "H2", "formula": "H2", "covered_by": "Si*, 18 in the cell, or 16.1 a nm²", "face": "CoSi₂(111)", "about": "Part of a network of reactions for the thermal atomic layer deposition of CoSi2 on itself. The slab was cut from the crystal at rev-vdW-DF2's lattice (a = 5.349 Å), and is 10.7 Å thick, with its lowest 50% of atoms held and Si outermost. In rev-vdW-DF2 it had the lowest surface energy of 18 endings of 9 low-index faces that aren't polar, each in its smallest cell, at chemical potentials midway between those of the film's equilibria with its two neighbouring solids. In rev-vdW-DF2's tests of this slab with Cl, CO and an adatom, a finer k-mesh than the energies' moved an energy of adsorption by up to 0.02 eV (1.6%), a wider cell (where the site was the same) by 0.01 eV (1.2%), and more held layers by 0.09 eV (7.5%), where the percentages are of those energies' mean size.", "method": "Plane-wave PAW DFT in our DFT code. rev-vdW-DF2 made the structures and vibrations, from starts that learned potentials proposed, and r²SCAN+rVV10, optB88-vdW and RPBE are single points on those structures. optB88-vdW is close kin to rev-vdW-DF2, so their agreement shows little. RPBE has no dispersion, so it binds large fragments too weakly, to the slab and to each other. A star marks what is adsorbed. Energies are electronic, with no zero-point energy unless they say so. PET-MAD ran with D3 dispersion. The slab is Co36Si72, with its lowest 54 atoms held, in a cell of 1.12 nm² by 30 Å, with a dipole correction. Its k-mesh is 2×2 shifted for structures and 3×3 shifted for energies, which are extrapolated from a Gaussian smearing of 0.2 eV. Each energy had a search for lower electronic states. rev-vdW-DF2's also tested for a magnet, and the other methods have spin only where it found one. In a bond or a structure the slab's atoms are marked (s) and the layer's (l), and z is from the slab's highest atom under the layer alone. Atoms count as bonded within 1.22 times the sum of their covalent radii plus 0.1 Å, and hollows of different stacking aren't told apart. Wavenumbers are with the slab held still, so by the reduced mass the stretch of a bond to one of its atoms is too low, by up to about half where that atom is much the lighter. The layer is held still too, so the stretch of a heavy atom's bond to one of its light atoms can be several times too low. The layer serves as the surface. Its atoms stay near their places in the lowest arrangement found in which all touch the slab, and none of the slab's moves by over about 1.8 Å. Each energy is taken against that layer alone. Whatever the equation names is added to the whole layer. Whether such a layer would form, or last at a process's temperature, isn't tested here.", "the_layer_alone_in_rev-vdW-DF2": {"copies_by_their_bonds": {"Si to 1 Si": 9, "Si to 1 Co and 3 Si": 9}, "contacts_of_bonding_length_between_copies": {"Si–Si": 27}}, "known_errors": ["Against 9 binding energies of H, O and small molecules on Ru, Rh and Ir, derived from measurements, the mean absolute error was 0.33 eV (29% of the mean size) in rev-vdW-DF2, 0.49 (43%) in r²SCAN+rVV10, 0.33 (29%) in optB88-vdW and 0.29 (25%) in RPBE. In rev-vdW-DF2, all of them were too strong. RPBE's error is mostly that of NH₃ and two alkanes, which it binds too weakly or not at all. In rev-vdW-DF2, 7 differences between them of over 0.2 eV (0.61 on average) were 25% off, and 100% had the right sign. So rev-vdW-DF2 missed our pass mark (0.2 eV and 25%, with differences under 50% off and 85% right in sign). Trends between faces are barely tested. No measured case had a halogen, a precursor or a large ligand, or was on Mo or a compound.", "That check is of clean faces. Among spectators only two values were checked, water's binding among O on Ru and CO's barrier to burning among O on Rh (with 0.44 of a layer, against the measured 0.5), and the mean absolute error was 0.18 eV (20% of the mean size) in rev-vdW-DF2, 0.33 (37%) in r²SCAN+rVV10, 0.18 (21%) in optB88-vdW and 0.27 (30%) in RPBE. These are too few for a pass.", "A lower arrangement may exist. A fragment that is no step's reactant has seldom had such a start.", "Of 161 random states and tops on covered faces, a search twice as long from another seed found one lower by over 0.1 eV for 29 (18%), by 1.12 eV at most, and only a higher one for 25. It found one for 1 of the 2 that had none.", "In 14 random cases with no spin in the narrower cells, VASP's r²SCAN+rVV10 gave the saddles' heights over their two ends within 0.008 eV of this program's on average (1.0% of their mean size), and 0.04 eV at worst."], "search": "The learned potential PET-MAD relaxed 40 starts, and then 16 changes to the lowest. The starts brought the free molecule down onto the layer, so a lower form may lie behind a barrier. Another learned potential relaxed the lowest again, with more starts. DFT relaxed 5 of the proposed structures.", "reaction": "H2(g) → H2*", "its_energy_eV": {"covered": {"rev-vdW-DF2": -0.04, "r²SCAN+rVV10": -0.04, "optB88-vdW": -0.05, "RPBE": 0.02, "range": "0.07 eV, of values near zero (0.01 eV without RPBE)", "signs": "too near zero to tell"}, "clean": {"rev-vdW-DF2": -0.05, "r²SCAN+rVV10": -0.04, "optB88-vdW": -0.06, "RPBE": 0.01}}, "rise_from_the_clean_face_eV": {"rev-vdW-DF2": 0.01, "r²SCAN+rVV10": 0.01, "optB88-vdW": 0.01, "RPBE": 0.0, "range": "0.01 eV, of values near zero (0.00 eV without RPBE)", "signs": "too near zero to tell"}, "in_rev-vdW-DF2": {"bonded": "no bond to the slab", "bonded_on_the_clean_face": "no bond to the slab", "bonds_to_the_slab_Å": "none, and the nearest contact is 3.40 Å", "own_bonds_Å": {"H1–H2": 0.75}, "bader_charge_e": -0.01, "bader_charges_e": {"H1": -0.0, "H2": -0.01}, "work_function_eV": {"the_layer_alone": 5.13, "with_it": 5.12}, "wavenumbers_cm-1": "62i 53 97 99 130 4274", "structure_Å": "H1 0.00 0.00 6.09; H2 0.47 -0.28 5.57"}, "run_times": ["a search for a fragment's layers with the learned potential PET-MAD (134 atoms): 4,875 s on 16 vCPUs (AMD EPYC).", "anneals by molecular dynamics, and relaxations with a learned potential, and not DFT (126 atoms): 145 s on one shared H100.", "relaxations with a learned potential, and not DFT, 2 runs (126 to 128 atoms): 2 to 4 s each on one shared H100.", "rev-vdW-DF2 relaxation of a slab in our DFT code, 7 runs (126 to 128 atoms): 55 to 602 s each on 16 vCPUs (AMD EPYC, Intel Xeon).", "rev-vdW-DF2 single point on a slab in our DFT code, with a search for lower electronic states, 4 runs (126 to 128 atoms): 33 to 483 s each on 16 vCPUs (AMD EPYC, Intel Xeon).", "a search for a fragment's poses with the learned potential PET-MAD (128 atoms): 189 s on 16 vCPUs (AMD EPYC).", "r²SCAN+rVV10 single point on a slab in our DFT code, with a search for lower electronic states, 2 runs (126 to 128 atoms): 220 to 431 s each on 16 vCPUs (AMD EPYC, Intel Xeon).", "optB88-vdW single point on a slab in our DFT code, with a search for lower electronic states, 2 runs (126 to 128 atoms): 64 to 99 s each on 16 vCPUs (AMD EPYC, Intel Xeon).", "RPBE single point on a slab in our DFT code, with a search for lower electronic states, 2 runs (126 to 128 atoms): 47 to 60 s each on 16 vCPUs (AMD EPYC).", "rev-vdW-DF2 force constants of an adsorbate by finite differences in our DFT code (128 atoms): 446 s on 16 vCPUs (Intel Xeon)."]}